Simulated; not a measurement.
{"formula": "C6H15BrN3NaO3", "space_group": "P31c", "property": "electronic permittivity and Born charges", "method": {"name": "HSE06 perturbation theory, with the ions held, on the structure from r²SCAN+rVV10", "program": "dft", "known_error": "In our tests of HSE06 on 19 crystals without moments, the electronic permittivity was typically 2% from the measured one, and at worst 35% too low, but no tested crystal was molecular or hydrogen-bonded."}, "notes": ["The indices and the reflectance, at normal incidence, hold well below the gap and above the vibrations, and the polarisability is by Clausius and Mossotti's relation. A single permittivity is a mean over directions, and the single index and the reflectance follow from the mean electronic permittivity. The principal indices are listed lowest first, and the birefringence is their spread.", "Tensors have x along a and y in the plane of a and b, and a Born tensor is that of the atom at its site's listed position, with a row for each direction of the field. An element's sites are numbered in the structure's order.", "The structure's stability wasn't tested in HSE06.", "The remaining notes are on the crystal's structure and ground state.", "The gap in r²SCAN+rVV10 is typically 20 to 30% too narrow, by our tests."], "values": {"electronic_permittivity": 2.62, "refractive_index": 1.62, "principal_refractive_indices": [1.599, 1.63, 1.63], "birefringence": 0.03, "reflectance_below_the_gap": 0.056, "electronic_polarisability_Å3_per_formula_unit": 20.2, "electronic_permittivity_tensor": [[2.66, 0, 0], [0, 2.66, 0], [0, 0, 2.56]], "born_charges_e": [{"site": "Na", "mean": 1.12, "tensor": [[1.11, 0.03, 0], [-0.03, 1.11, 0], [0, 0, 1.14]]}, {"site": "C1", "mean": 0.31, "tensor": [[0.3, 0.21, 0.01], [0.15, 0.47, 0.05], [0.06, 0.14, 0.15]]}, {"site": "C2", "mean": 0.57, "tensor": [[0.4, 0.07, 0.33], [-0.02, 0.26, -0.09], [0.13, -0.06, 1.03]]}, {"site": "O", "mean": -1.08, "tensor": [[-0.98, 0.18, -0.43], [0.24, -0.91, 0.14], [-0.38, 0.19, -1.35]]}, {"site": "N", "mean": -0.79, "tensor": [[-1.04, -0.07, -0.03], [-0.07, -0.81, -0.02], [0.01, -0.02, -0.53]]}, {"site": "H1", "mean": 0.29, "tensor": [[0.26, 0.06, 0.15], [-0.01, 0.22, -0.06], [0.1, -0.03, 0.39]]}, {"site": "H2", "mean": 0.25, "tensor": [[0.22, 0.01, 0.02], [0, 0.37, -0.02], [-0.07, -0.08, 0.14]]}, {"site": "H3", "mean": -0.05, "tensor": [[-0.18, -0.01, -0.01], [0.03, 0.06, 0.02], [0.1, -0.01, -0.04]]}, {"site": "H4", "mean": 0.56, "tensor": [[0.76, -0.36, 0.21], [-0.38, 0.6, -0.15], [0.28, -0.21, 0.34]]}, {"site": "H5", "mean": -0.02, "tensor": [[0.05, 0, -0.06], [-0.02, 0.05, -0.04], [-0.05, -0.04, -0.18]]}, {"site": "Br", "mean": -1.19, "tensor": [[-1.27, 0.01, 0], [-0.01, -1.27, 0], [0, 0, -1.05]]}]}, "structure": {"cell": {"a": 7.984, "c": 8.732}, "sites": [["Na", "2b", "1/3", "2/3", -0.0035], ["C", "6c", 0.1402, 0.4986, 0.4018], ["C", "6c", 0.1619, 0.6909, 0.3509], ["O", "6c", 0.1317, 0.6867, 0.1893], ["N", "6c", 0.0505, 0.3904, 0.8583], ["H", "6c", 0.0565, 0.2695, 0.886], ["H", "6c", 0.0601, 0.4, 0.7422], ["H", "6c", 0.0493, 0.708, 0.4087], ["H", "6c", 0.0913, 0.781, 0.166], ["H", "6c", 0.1461, 0.5043, 0.5274], ["Br", "2a", 0, 0, 0.1014]], "relaxed_in": "r²SCAN+rVV10", "starting_structure": "a measured one from the Crystallography Open Database"}, "ground_state": {"method": "r²SCAN+rVV10", "program": "dft", "energy_above_hull_meV_per_atom": 130, "magnetic_order": "none"}, "run_times": {"this_property": ["HSE06 single point (58 atoms, 2×2×2 k-mesh): 20 s on 16 vCPUs (AMD EPYC).", "HSE06 DFPT permittivity and Born charges with their ground state (58 atoms, 2×2×2 k-mesh, further k-points of its own for the field's response): 76 s on 16 vCPUs (AMD EPYC).", "Together these used 26 vCPU-minutes."]}}